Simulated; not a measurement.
{"series": "CH2CNH* → CH2CN* + H*, on the clean faces of conductors", "what_changes": "the face", "about": "These values are gathered from the members' own records, and the series may have further members that aren't given here. A pair of members is compared in the methods that have both. The methods disagree on it if two put it in opposite orders, each by more than any stated margin, and it's otherwise too close to tell if one is within that margin. Signs are counted likewise. A percentage is null where the mean size is within the margin. Agreement between methods doesn't show that they're right.", "quantities": [{"quantity": "the reaction's energy, in eV", "methods_and_checks": ["Plane-wave PAW DFT. rev-vdW-DF2 made the structures and vibrations, from starts that learned potentials proposed, and r²SCAN+rVV10, optB88-vdW and RPBE are single points on those structures. optB88-vdW is close kin to rev-vdW-DF2, so their agreement shows little, and RPBE has no dispersion, so it binds large fragments too weakly. A star marks what is adsorbed. Each fragment is alone in its cell on a clean face, where a film that grows is crowded and rough. Energies are electronic, with no zero-point energy unless they say so. Against 9 binding energies of H, O and small molecules on Ru, Rh and Ir, derived from measurements, the mean absolute error was 0.33 eV (29% of the mean size) in rev-vdW-DF2, 0.49 (43%) in r²SCAN+rVV10, 0.33 (29%) in optB88-vdW and 0.29 (25%) in RPBE. In rev-vdW-DF2, all of them were too strong. RPBE's error is mostly that of NH₃ and two alkanes, which it binds too weakly or not at all. In rev-vdW-DF2, 7 differences between them of over 0.2 eV (0.61 on average) were 25% off, and 100% had the right sign. So rev-vdW-DF2 missed our pass mark (0.2 eV and 25%, with differences under 50% off and 85% right in sign). Trends between faces are barely tested. No measured case had a halogen, a precursor or a large ligand, or was on Mo or a compound."], "members": [{"member": "CoSi₂(110)", "rev-vdW-DF2": 0.51, "r²SCAN+rVV10": 0.58, "optB88-vdW": 0.48, "RPBE": 0.62}, {"member": "CoSi₂(111)", "rev-vdW-DF2": 0.6, "r²SCAN+rVV10": 0.51, "optB88-vdW": 0.6, "RPBE": 0.58}, {"member": "Cu(111)", "rev-vdW-DF2": -0.04, "r²SCAN+rVV10": -0.09, "optB88-vdW": -0.1, "RPBE": -0.22}, {"member": "HfN(100)", "rev-vdW-DF2": -0.46, "r²SCAN+rVV10": -0.55, "optB88-vdW": -0.53, "RPBE": -0.61}, {"member": "IrSi(011)", "rev-vdW-DF2": 0.43, "r²SCAN+rVV10": 0.42, "optB88-vdW": 0.36, "RPBE": 0.28}, {"member": "NiAl(100)", "rev-vdW-DF2": -0.22, "r²SCAN+rVV10": -0.2, "optB88-vdW": -0.31, "RPBE": -0.11}, {"member": "NiSi(010)", "rev-vdW-DF2": 0.36, "r²SCAN+rVV10": 0.33, "optB88-vdW": 0.33, "RPBE": 0.43}, {"member": "NiSi(111)", "rev-vdW-DF2": -0.25, "r²SCAN+rVV10": -0.34, "optB88-vdW": -0.27, "RPBE": -0.09}, {"member": "NiSi₂(111)", "rev-vdW-DF2": 0.42, "r²SCAN+rVV10": 0.38, "optB88-vdW": 0.31, "RPBE": 0.18}, {"member": "RuAl(100)", "rev-vdW-DF2": 0.09, "r²SCAN+rVV10": 0.16, "optB88-vdW": 0.04, "RPBE": 0.26}, {"member": "RuAl(110)", "rev-vdW-DF2": -0.04, "r²SCAN+rVV10": -0.2, "optB88-vdW": 0.0, "RPBE": 0.04}, {"member": "TaSi₂(10-12)", "rev-vdW-DF2": 0.2, "r²SCAN+rVV10": 0.22, "optB88-vdW": 0.18, "RPBE": 0.24}, {"member": "δ-Ni₂Si(100)", "rev-vdW-DF2": 0.06, "r²SCAN+rVV10": 0.03, "optB88-vdW": 0.0, "RPBE": -0.03}, {"member": "η₂-CuAl(001)", "rev-vdW-DF2": 0.4, "r²SCAN+rVV10": 0.35, "optB88-vdW": 0.32, "RPBE": 0.27}], "agreement": {"margin": 0.05, "all methods but RPBE": {"on_each_member's_sign": {"agree": 10, "disagree": 0, "too_close_to_tell": 4}, "on_each_pair's_order": {"agree": 78, "disagree": 2, "too_close_to_tell": 11}}, "all methods": {"on_each_member's_sign": {"agree": 10, "disagree": 0, "too_close_to_tell": 4}, "on_each_pair's_order": {"agree": 69, "disagree": 9, "too_close_to_tell": 13}}, "r²SCAN+rVV10 against rev-vdW-DF2": {"on_each_member's_sign": {"agree": 11, "disagree": 0, "too_close_to_tell": 3}, "on_each_pair's_order": {"agree": 81, "disagree": 1, "too_close_to_tell": 9}, "mean_difference": -0.0329, "mean_absolute_difference_as_percent_of_the_mean_size": 20.1, "mean_absolute_difference_in_changes_between_members_as_percent_of_their_mean_size": 19.7}, "optB88-vdW against rev-vdW-DF2": {"on_each_member's_sign": {"agree": 10, "disagree": 0, "too_close_to_tell": 4}, "on_each_pair's_order": {"agree": 80, "disagree": 0, "too_close_to_tell": 11}, "mean_difference": -0.0464, "mean_absolute_difference_as_percent_of_the_mean_size": 17.9, "mean_absolute_difference_in_changes_between_members_as_percent_of_their_mean_size": 12.0}, "RPBE against rev-vdW-DF2": {"on_each_member's_sign": {"agree": 11, "disagree": 0, "too_close_to_tell": 3}, "on_each_pair's_order": {"agree": 71, "disagree": 7, "too_close_to_tell": 13}, "mean_difference": -0.0157, "mean_absolute_difference_as_percent_of_the_mean_size": 41.7, "mean_absolute_difference_in_changes_between_members_as_percent_of_their_mean_size": 43.1}}}, {"quantity": "the barrier, as the rise from the reactants to the highest of them, the top and the products, in eV", "methods_and_checks": ["Plane-wave PAW DFT. rev-vdW-DF2 made the structures and vibrations, from starts that learned potentials proposed, and r²SCAN+rVV10, optB88-vdW and RPBE are single points on those structures. optB88-vdW is close kin to rev-vdW-DF2, so their agreement shows little, and RPBE has no dispersion, so it binds large fragments too weakly. A star marks what is adsorbed. Each fragment is alone in its cell on a clean face, where a film that grows is crowded and rough. Energies are electronic, with no zero-point energy unless they say so. Against 15 barriers of small molecules on Ru, Rh, Ir and NiAl, derived from measurements (three are those of functionals that match molecular beams, one of them RPBE), the mean absolute error was 0.41 eV (46% of the mean size) in rev-vdW-DF2, 0.50 (55%) in r²SCAN+rVV10, 0.35 (39%) in optB88-vdW and 0.16 (18%) in RPBE. On average rev-vdW-DF2 put the 7 from the gas 0.56 eV (77%) too low, the 5 splittings on the surface 0.29 eV (31%) too low and the 3 recombinations 0.28 eV (22%) too high. In rev-vdW-DF2, 29 differences between them of over 0.2 eV (0.87 on average) were 58% off, and 86% had the right sign. So rev-vdW-DF2 missed our pass mark (0.2 eV and 25%, with differences under 50% off and 85% right in sign). RPBE met it. Trends between faces are barely tested. No measured case had a halogen, a precursor or a large ligand, or was on Mo or a silicide."], "members": [{"member": "CoSi₂(110)", "rev-vdW-DF2": 1.26, "r²SCAN+rVV10": 1.34, "optB88-vdW": 1.31, "RPBE": 1.32}, {"member": "CoSi₂(111)", "rev-vdW-DF2": 1.43, "r²SCAN+rVV10": 1.68, "optB88-vdW": 1.43, "RPBE": 1.51}, {"member": "Cu(111)", "rev-vdW-DF2": 0.8, "r²SCAN+rVV10": 0.97, "optB88-vdW": 0.75, "RPBE": 0.52}, {"member": "HfN(100)", "rev-vdW-DF2": 1.12, "r²SCAN+rVV10": 1.21, "optB88-vdW": 1.14, "RPBE": 1.17}, {"member": "IrSi(011)", "rev-vdW-DF2": 1.52, "r²SCAN+rVV10": 1.66, "optB88-vdW": 1.59, "RPBE": 1.7}, {"member": "NiAl(100)", "rev-vdW-DF2": 1.35, "r²SCAN+rVV10": 1.54, "optB88-vdW": 1.32, "RPBE": 1.4}, {"member": "NiSi(010)", "rev-vdW-DF2": 1.37, "r²SCAN+rVV10": 1.53, "optB88-vdW": 1.39, "RPBE": 1.38}, {"member": "NiSi(111)", "note": "The top moves an atom of the slab by 0.97 Å, so it doesn't simply lie on the face as that was cut.", "rev-vdW-DF2": 1.39, "r²SCAN+rVV10": 1.3, "optB88-vdW": 1.44, "RPBE": 1.61}, {"member": "NiSi₂(111)", "rev-vdW-DF2": 1.57, "r²SCAN+rVV10": 1.7, "optB88-vdW": 1.52, "RPBE": 1.5}, {"member": "RuAl(100)", "rev-vdW-DF2": 1.6, "r²SCAN+rVV10": 1.78, "optB88-vdW": 1.58, "RPBE": 1.66}, {"member": "RuAl(110)", "rev-vdW-DF2": 1.3, "r²SCAN+rVV10": 1.33, "optB88-vdW": 1.34, "RPBE": 1.29}, {"member": "TaSi₂(10-12)", "rev-vdW-DF2": 1.26, "r²SCAN+rVV10": 1.31, "optB88-vdW": 1.24, "RPBE": 1.32}, {"member": "δ-Ni₂Si(100)", "rev-vdW-DF2": 1.16, "r²SCAN+rVV10": 1.19, "optB88-vdW": 1.14, "RPBE": 1.06}, {"member": "η₂-CuAl(001)", "rev-vdW-DF2": 1.52, "r²SCAN+rVV10": 1.66, "optB88-vdW": 1.52, "RPBE": 1.6}], "agreement": {"margin": 0.05, "all methods but RPBE": {"on_each_member's_sign": {"agree": 14, "disagree": 0}, "on_each_pair's_order": {"agree": 68, "disagree": 1, "too_close_to_tell": 22}}, "all methods": {"on_each_member's_sign": {"agree": 14, "disagree": 0}, "on_each_pair's_order": {"agree": 65, "disagree": 4, "too_close_to_tell": 22}}, "r²SCAN+rVV10 against rev-vdW-DF2": {"on_each_member's_sign": {"agree": 14, "disagree": 0}, "on_each_pair's_order": {"agree": 72, "disagree": 0, "too_close_to_tell": 19}, "mean_difference": 0.111, "mean_absolute_difference_as_percent_of_the_mean_size": 9.3, "mean_absolute_difference_in_changes_between_members_as_percent_of_their_mean_size": 41.4}, "optB88-vdW against rev-vdW-DF2": {"on_each_member's_sign": {"agree": 14, "disagree": 0}, "on_each_pair's_order": {"agree": 74, "disagree": 0, "too_close_to_tell": 17}, "mean_difference": 0.00429, "mean_absolute_difference_as_percent_of_the_mean_size": 2.4, "mean_absolute_difference_in_changes_between_members_as_percent_of_their_mean_size": 19.1}, "RPBE against rev-vdW-DF2": {"on_each_member's_sign": {"agree": 14, "disagree": 0}, "on_each_pair's_order": {"agree": 73, "disagree": 1, "too_close_to_tell": 17}, "mean_difference": 0.0279, "mean_absolute_difference_as_percent_of_the_mean_size": 7.0, "mean_absolute_difference_in_changes_between_members_as_percent_of_their_mean_size": 55.0}}}]}